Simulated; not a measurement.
{"formula": "CaAl2Sb2O7", "space_group": "R32", "property": "electronic permittivity and Born charges", "method": {"name": "HSE06 perturbation theory, with the ions held, on the structure from r²SCAN", "program": "dft", "known_error": "In our tests of HSE06 on 19 crystals without moments, the electronic permittivity was typically 2% from the measured one, and at worst 35% too low."}, "notes": ["The indices and the reflectance, at normal incidence, hold well below the gap and above the vibrations, and the polarisability is by Clausius and Mossotti's relation. A single permittivity is a mean over directions, and the single index and the reflectance follow from the mean electronic permittivity. The principal indices are listed lowest first, and the birefringence is their spread.", "Tensors have x along a and y in the plane of a and b, and a Born tensor is that of the atom at its site's listed position, with a row for each direction of the field. An element's sites are numbered in the structure's order.", "The structure's stability wasn't tested in HSE06.", "The values leave out spin–orbit coupling.", "The remaining notes are on the crystal's structure and ground state.", "The gap in r²SCAN is typically 20 to 30% too narrow, by our tests."], "structure": {"cell": {"a": 5.271, "c": 22.7}, "sites": [["Ca", "3a", 0, 0, 0], ["Al", "6c", 0, 0, 0.4239], ["Sb", "6c", 0, 0, 0.2221], ["O", "3b", 0, 0, 0.5], ["O", "18f", -0.0004, 0.6311, 0.0654]], "relaxed_in": "r²SCAN", "starting_structure": "a calculated one, made by putting other elements into a structure from the Materials Project or the Crystallography Open Database and relaxing it with the learned potential PET-OMat"}, "values": {"electronic_permittivity": 3.31, "refractive_index": 1.82, "principal_refractive_indices": [1.722, 1.866, 1.866], "birefringence": 0.144, "reflectance_below_the_gap": 0.084, "electronic_polarisability_Å3_per_formula_unit": 18.9, "electronic_permittivity_tensor": [[3.48, 0, 0], [0, 3.48, 0], [0, 0, 2.97]], "born_charges_e": [{"site": "Ca", "mean": 2.64, "tensor": [[2.42, 0, 0], [0, 2.42, 0], [0, 0, 3.08]]}, {"site": "Al", "mean": 2.6, "tensor": [[2.84, -0.37, 0], [0.37, 2.84, 0], [0, 0, 2.14]]}, {"site": "Sb", "mean": 2.77, "tensor": [[3.04, -0.05, 0], [0.05, 3.04, 0], [0, 0, 2.23]]}, {"site": "O1", "mean": -2.05, "tensor": [[-1.97, 0, 0], [0, -1.97, 0], [0, 0, -2.21]]}, {"site": "O2", "mean": -1.89, "tensor": [[-2.09, -0.56, 0.31], [-0.69, -1.98, 0.71], [0.01, 0.44, -1.6]]}]}, "ground_state": {"method": "r²SCAN", "program": "dft", "energy_above_hull_meV_per_atom": 54, "magnetic_order": "none"}, "run_times": {"this_property": ["HSE06 single point (12 atoms, 16 k-points): 13 s on 16 vCPUs (Intel Xeon).", "HSE06 DFPT permittivity and Born charges with their ground state (12 atoms, 16 k-points, further k-points of its own for the field's response): 27 s on 16 vCPUs (Intel Xeon).", "Together these used 11 vCPU-minutes."]}}